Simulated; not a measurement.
{"formula": "La2Ga2IBr", "space_group": "P3m1", "property": "relaxed structure and formation energy", "method": {"name": "r²SCAN+rVV10", "program": "dft", "known_error": "On layered crystals in our tests, it missed measured formation enthalpies by 0.08 eV per atom and volumes by 1.9% on average. Its competing phases and elements may have used any of our builds. Put on one zero, their energies agreed within 0.13 meV per atom in nine of ten, but about one magnetic run in fifty ended in another state."}, "notes": ["The values with spin–orbit coupling rest on a further run, with no atom moved. All the others leave it out.", "The hull is built from a list of measured and predicted phases of these elements, in the same method. Most of those were relaxed by a learned potential and then loosely by DFT, which in a few left the potential's cell as it was.", "A label such as La1 counts that element's sites, in the structure's order.", "Our list of phases has no other structure of this formula, so none was compared."], "caution": "Some of these results are doubtful; see the notes after them.", "values": {"formation_energy_eV_per_atom": -1.408, "energy_above_hull_meV_per_atom": 1, "cohesive_energy_eV_per_atom": 4.32, "band_gap_eV": 0.0, "states_at_fermi_level_per_eV_per_atom": 0.13, "unenhanced_sommerfeld_coefficient_mJ_per_K2_per_mol_of_atoms": 0.3, "density_g_per_cm3": 5.62, "volume_Å3_per_atom": 30.72, "magnetic_order": "none", "formation_energy_with_spin_orbit_eV_per_atom": -1.405, "band_gap_with_spin_orbit_eV": 0.0, "states_at_fermi_level_with_spin_orbit_per_eV_per_atom": 0.13, "dimensions_of_bonding": 2, "is_polar": true, "nearest_neighbours_Å": {"Ga–Ga": 2.57, "La–Br": 3.08, "La–Ga": 3.08, "La–I": 3.28}, "neighbours": {"La1": "3 Br at 3.08 Å and 3 Ga at 3.09 Å", "La2": "6 Ga (3 at 3.08 and 3 at 3.51 Å) and 3 I at 3.28 Å", "Ga1": "3 Ga at 2.57 Å and 6 La (3 at 3.09 and 3 at 3.51 Å)", "Ga2": "3 Ga at 2.57 Å and 3 La at 3.08 Å", "I": "3 La at 3.28 Å [ILa₃ trigonal pyramid]", "Br": "3 La at 3.08 Å [BrLa₃ trigonal pyramid]"}, "lowest_mixture_of_other_formulas": [{"formula": "LaGaBr", "space_group": "R-3m", "share_of_atoms": 0.5, "formation_energy_eV_per_atom": -1.51, "structure_is_from": "Alexandria"}, {"formula": "LaGaI", "space_group": "P-3m1", "share_of_atoms": 0.5, "formation_energy_eV_per_atom": -1.308, "structure_is_by_analogy": true}], "energy_above_that_mixture_meV_per_atom": 1}, "structure": {"cell": {"a": 4.307, "c": 11.473}, "sites": [["La", "1a", 0, 0, 0], ["La", "1a", 0, 0, 0.3758], ["Ga", "1b", "1/3", "2/3", 0.16], ["Ga", "1c", "2/3", "1/3", 0.2169], ["I", "1b", "1/3", "2/3", 0.562], ["Br", "1c", "2/3", "1/3", 0.841]], "relaxed_in": "r²SCAN+rVV10", "before_relaxation": {"source": "a calculated one from the Open Quantum Materials Database", "space_group": "P3m1", "cell": {"a": 4.359, "c": 12.236}, "sites": [["La", "1a", 0, 0, 0], ["La", "1a", 0, 0, 0.3519], ["Ga", "1b", "1/3", "2/3", 0.1497], ["Ga", "1c", "2/3", "1/3", 0.2043], ["I", "1b", "1/3", "2/3", 0.5246], ["Br", "1c", "2/3", "1/3", 0.8506]]}}, "notes_on_the_results": {"notes": ["DFT reaches this structure both by itself and after a learned potential has taken the relaxation's first steps. No distortion of lower symmetry was looked for, except any that an order of spins or orbitals brings, so the crystal may be unstable against one.", "The states at the Fermi level are averaged over about 0.1 eV. Its bands overlap so little that this average may be what gives it most of them, so they and the Sommerfeld coefficient are only rough.", "The crystal's relaxation moved far from the starting structure.", "Through its 3 Br, La1 shares corners with 6 La (La–Br–La 89°). Through its 3 I, La2 shares corners with 6 La (La–I–La 82°). That count leaves out Ga.", "The strongest bonds, judged by their lengths, form layers, and the shortest contact between those is I–Br at 4.05 Å.", "The formation energy is relative to double hcp La, α-Ga, solid I₂ and solid Br₂.", "No lower state came from starting with parallel spins.", "It has no gap, as the valence and conduction bands overlap, by at least 0.03 eV.", "With spin–orbit coupling it has no gap, as the valence and conduction bands overlap by at least 0.04 eV. Without it there is none, as they overlap by at least 0.03 eV. The two overlaps come from different k-points, so a change in them needn't all be the coupling's.", "Its bands, in r²SCAN+rVV10, touch or overlap only slightly, and that functional can close a real gap."]}, "run_times": {"relaxation_and_ground_state": ["The learned potential PET-MAD, first guess at the structure, which DFT may not use (6 atoms): 19 s on 4 vCPUs (Intel Xeon).", "r²SCAN+rVV10 single point, 6 runs (6 atoms): from 7 s (192 k-points, light settings) to 17 s (54 k-points, spin-polarised) on 4 vCPUs (Intel Xeon), summing to 80 s.", "r²SCAN+rVV10 relaxation, 2 runs (6 atoms): 16 s (243 k-points, 7 steps) and 20 s (576 k-points, 4 steps) on 16 vCPUs (Intel Xeon).", "r²SCAN+rVV10 relaxation, 2 runs (6 atoms, 54 k-points): 7 s (2 steps) and 18 s (6 steps) on 4 vCPUs (Intel Xeon).", "r²SCAN+rVV10 single point with band energies, 2 runs (6 atoms, 243 k-points): 10 s (bands at 139 k-points) and 20 s (bands at 450 k-points) on 16 vCPUs (Intel Xeon).", "r²SCAN+rVV10 single point with band energies (6 atoms, 243 k-points, bands at 8 k-points): 13 s on 4 vCPUs (Intel Xeon).", "r²SCAN+rVV10 single point with density of states (6 atoms, 144 k-points, 1,152-point k-mesh for the density of states): 17 s on 16 vCPUs (Intel Xeon).", "r²SCAN+rVV10+SOC single point with density of states (6 atoms, 144 k-points, 1,152-point k-mesh for the density of states): 1.7 min on 16 vCPUs (Intel Xeon).", "r²SCAN+rVV10+SOC single point with band energies (6 atoms, 144 k-points, bands at 10 k-points): 9 s on 16 vCPUs (Intel Xeon).", "Together these used 61 vCPU-minutes."]}}